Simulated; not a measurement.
{"material": "amorphous Al₃₆Mg₂₉Hf₂₅Ti₁₀ oxide", "family": "amorphous high-κ oxides", "design": {"base": "Al", "second": "Mg", "second_percent": 29, "third": "Ti", "third_percent": 10, "fourth": "Hf", "fourth_percent": 25, "nitrogen": 0}, "nominal_atomic_percent": {"Al": 14.23, "Hf": 9.88, "Mg": 11.46, "O": 60.47, "Ti": 3.95}, "method": "One cell of this glass, which learned potentials quenched from the melt and DFT then relaxed. One cell's values scatter about the glass's. Springs kept the hot anions from pairing. So fast a quench leaves more disorder than a real glass has, and the composition may really crystallise or unmix. VASP then calculated the cells in r²SCAN+rVV10 at one k-point, without spin. A cell counts as relaxed if no force is over 0.15 eV/Å. A learned potential proposes how the ions follow a strain or a field, and directions in which it slides are pinned. That can leave one cell's modulus a fifth too high. The moduli are Voigt's averages, an upper bound. Neighbours are counted within 1.32 times the cation's usual distance to its three nearest anions, and their means are over the cations. The mean bond length averages each kind of bond's median. The formation energy is from the elements' crystals and molecules, whose runs had their own cutoff and k-meshes, with no correction. The electrons' responses are plain r²SCAN's. The spectrum is of independent electrons on a finer mesh, with the empty bands raised by HSE06's shift. Tauc's line is fitted where α is 30,000 to 200,000 per cm, and no gap is given where it ends well below the cells' lowest transitions. The index is at 633 nm, from ε∞ in a finite field, with that spectrum's dispersion.", "check_against_measurements": {"summary": "Against measurements on dense films and bulk glasses of oxides and oxynitrides, this method's mean error, and its root-mean-square error in a change, were: density 1% low and 5% (45 cases); Young's modulus 18% low and 21% (29 cases); index 1% high and 3% (34 cases); dielectric constant κ 3% low and 37% (76 cases); Tauc gap 13% low and 23% (31 cases, and 1 with no value). Over amorphous materials of all sorts, they were 1% high and 2% for 50 bond lengths, and 1% high and 13% for 53 coordination numbers. No formation energy or thermal conductivity was compared.", "properties": {"density": {"bar": "met", "least_change_taken_as_resolved": "12%"}, "Young's modulus": {"bar": "missed, with an error in a change of 21% (23% among films), against a bar of 11% and 64% for predicting no change", "least_change_taken_as_resolved": "26%"}, "refractive index": {"bar": "missed, with an error in a change of 4.1% among films, against a bar of 3.5% and 19% for predicting no change", "least_change_taken_as_resolved": "7%"}, "dielectric constant κ": {"bar": "missed, with an error in a change of 37% (45% among films), against a bar of 15% and 90% for predicting no change", "least_change_taken_as_resolved": "57%"}, "Tauc gap": {"bar": "missed, with an error in a change of 23%, against a bar of 9% and 39% for predicting no change", "least_change_taken_as_resolved": "26%"}, "mean bond length": {"bar": "missed, with an error in a change of 2.7% among films, against a bar of 2% and 22% for predicting no change", "least_change_taken_as_resolved": "4%"}, "mean coordination number": {"bar": "missed, with an error in a change of 13% (15% among films), against a bar of 10% and 69% for predicting no change", "least_change_taken_as_resolved": "17%"}}}, "atoms_in_the_cell": {"Al": 14, "Hf": 10, "Mg": 11, "O": 60, "Ti": 4}, "density_g_per_cm3": 5.304, "youngs_modulus_gpa": 142.653, "mean_coordination": 5.308, "mean_bond_length_angstrom": 1.987, "formation_energy_ev_per_atom": -3.332, "bulk_modulus_gpa": 124.878, "shear_modulus_gpa": 54.464, "failures": [], "structure_from_the_learned_potential": {"cubic_cell_side_angstrom": 10.398, "positions_angstrom": {"Al": [[10.087, 7.222, 9.51], [8.263, 2.737, 3.439], [3.53, 8.526, 1.595], [7.802, 1.405, 0.67], [0.323, 9.267, 7.349], [4.087, 0.618, 3.974], [5.838, 4.3, 7.686], [2.72, 9.953, 9.979], [8.979, 4.368, 6.63], [0.773, 3.122, 7.689], [1.017, 6.56, 1.79], [5.007, 1.072, 1.358], [2.658, 6.596, 9.577], [7.605, 9.835, 6.575]], "Hf": [[0.775, 6.125, 6.434], [5.508, 6.072, 0.82], [0.307, 2.937, 0.693], [1.525, 8.648, 4.39], [3.277, 3.663, 1.447], [3.482, 3.145, 6.133], [6.581, 5.7, 5.19], [8.382, 1.842, 8.133], [6.97, 6.945, 8.339], [1.071, 3.738, 4.038]], "Mg": [[10.047, 0.991, 5.466], [1.136, 0.728, 2.708], [6.057, 8.23, 3.567], [3.401, 2.335, 9.13], [7.62, 9.016, 0.478], [5.361, 3.462, 3.677], [8.645, 5.362, 2.871], [7.323, 0.225, 3.552], [3.478, 5.955, 3.533], [2.969, 0.216, 7.004], [5.773, 10.307, 8.799]], "O": [[7.324, 5.219, 1.322], [6.283, 5.13, 9.311], [10.297, 4.78, 7.839], [8.602, 6.337, 9.334], [9.616, 8.705, 10.341], [5.372, 4.071, 5.699], [6.353, 7.665, 10.157], [4.404, 1.968, 2.826], [2.665, 10.091, 3.581], [8.395, 0.351, 9.604], [3.83, 0.34, 8.833], [9.687, 3.578, 2.796], [9.968, 4.896, 5.153], [3.191, 3.937, 4.21], [3.101, 8.199, 10.224], [6.34, 0.324, 0.411], [4.787, 4.831, 2.354], [6.827, 8.801, 7.762], [9.581, 1.242, 1.197], [1.372, 9.803, 6.069], [2.195, 2.085, 7.504], [3.702, 5.525, 0.112], [8.406, 1.451, 4.566], [2.041, 3.438, 10.17], [7.965, 5.973, 6.621], [1.696, 4.177, 6.215], [5.456, 6.136, 7.17], [10.297, 7.608, 5.204], [3.836, 10.166, 1.101], [1.201, 9.879, 8.766], [0.992, 1.875, 4.463], [7.175, 1.923, 2.269], [7.303, 4.146, 4.0], [1.402, 0.193, 0.713], [7.541, 6.794, 3.796], [9.711, 2.606, 6.715], [7.701, 9.136, 4.985], [4.878, 7.533, 2.088], [6.828, 0.874, 7.325], [7.794, 2.808, 9.949], [4.476, 2.466, 0.375], [7.521, 3.64, 7.468], [1.811, 5.139, 2.438], [0.093, 7.59, 7.827], [9.866, 6.896, 2.528], [10.352, 9.577, 3.525], [9.294, 10.285, 7.043], [2.388, 6.827, 5.2], [4.954, 6.863, 4.746], [3.953, 1.285, 5.586], [9.745, 4.607, 0.419], [1.059, 6.58, 10.392], [2.607, 6.459, 7.801], [7.865, 9.04, 2.419], [4.397, 3.436, 7.937], [5.468, 10.078, 3.545], [10.359, 2.082, 9.153], [3.932, 8.784, 6.672], [1.688, 2.59, 2.168], [2.195, 7.726, 2.497]], "Ti": [[10.274, 0.047, 10.076], [8.972, 8.218, 3.676], [3.887, 7.114, 6.443], [8.067, 4.667, 10.187]]}}, "structure_relaxed_by_dft": {"cubic_cell_side_angstrom": 10.389, "positions_angstrom": {"Al": [[10.077, 7.206, 9.505], [8.255, 2.737, 3.442], [3.536, 8.509, 1.583], [7.787, 1.404, 0.671], [0.321, 9.26, 7.341], [4.086, 0.614, 3.973], [5.827, 4.298, 7.675], [2.713, 9.95, 9.972], [8.968, 4.365, 6.624], [0.772, 3.127, 7.684], [1.013, 6.551, 1.787], [4.994, 1.068, 1.347], [2.653, 6.584, 9.564], [7.6, 9.836, 6.571]], "Hf": [[0.766, 6.129, 6.427], [5.505, 6.046, 0.808], [0.306, 2.918, 0.694], [1.516, 8.635, 4.373], [3.274, 3.659, 1.449], [3.476, 3.139, 6.125], [6.575, 5.698, 5.187], [8.38, 1.852, 8.126], [6.963, 6.935, 8.333], [1.071, 3.739, 4.036]], "Mg": [[10.047, 0.994, 5.462], [1.14, 0.728, 2.714], [6.055, 8.211, 3.548], [3.392, 2.336, 9.122], [7.609, 9.004, 0.474], [5.355, 3.454, 3.678], [8.64, 5.364, 2.876], [7.314, 0.225, 3.552], [3.483, 5.944, 3.536], [2.972, 0.216, 6.992], [5.759, 10.292, 8.782]], "O": [[7.329, 5.23, 1.325], [6.277, 5.123, 9.306], [10.292, 4.784, 7.829], [8.592, 6.327, 9.333], [9.602, 8.684, 10.339], [5.366, 4.068, 5.701], [6.34, 7.653, 10.151], [4.399, 1.957, 2.823], [2.662, 10.078, 3.585], [8.399, 0.353, 9.601], [3.82, 0.346, 8.825], [9.677, 3.572, 2.793], [9.947, 4.894, 5.138], [3.203, 3.93, 4.202], [3.095, 8.19, 10.206], [6.33, 0.321, 0.407], [4.79, 4.82, 2.352], [6.838, 8.793, 7.759], [9.562, 1.232, 1.2], [1.383, 9.778, 6.066], [2.19, 2.085, 7.491], [3.695, 5.511, 0.104], [8.405, 1.449, 4.565], [2.032, 3.43, 10.161], [7.96, 5.967, 6.625], [1.694, 4.185, 6.201], [5.445, 6.136, 7.169], [10.276, 7.608, 5.198], [3.824, 10.153, 1.1], [1.192, 9.868, 8.768], [1.004, 1.87, 4.465], [7.17, 1.924, 2.27], [7.295, 4.142, 4.001], [1.404, 0.248, 0.703], [7.543, 6.788, 3.803], [9.705, 2.613, 6.706], [7.703, 9.137, 4.979], [4.876, 7.511, 2.08], [6.825, 0.877, 7.328], [7.785, 2.805, 9.944], [4.472, 2.464, 0.369], [7.512, 3.642, 7.465], [1.807, 5.136, 2.448], [0.092, 7.587, 7.826], [9.86, 6.895, 2.526], [10.337, 9.577, 3.513], [9.289, 10.285, 7.036], [2.378, 6.826, 5.183], [4.944, 6.852, 4.736], [3.955, 1.278, 5.582], [9.746, 4.604, 0.425], [1.06, 6.568, 10.384], [2.602, 6.459, 7.789], [7.846, 9.034, 2.414], [4.389, 3.428, 7.928], [5.462, 10.056, 3.544], [10.349, 2.092, 9.133], [3.942, 8.78, 6.673], [1.685, 2.593, 2.175], [2.192, 7.724, 2.483]], "Ti": [[10.259, 0.036, 10.073], [8.962, 8.22, 3.672], [3.88, 7.108, 6.433], [8.072, 4.661, 10.183]]}}, "run_times": ["melt and quench on the learned potential PET-MAD-S 1.6 (with VASP's single points, to correct its pressure), 6 runs (96 to 101 atoms): 5,553 to 8,705 s each on 4 vCPUs (AMD EPYC).", "r²SCAN+rVV10 relaxation in VASP, 6 runs (96 to 101 atoms): 369 to 805 s each on 16 vCPUs (AMD EPYC).", "r²SCAN response to a field in VASP, 4 runs (96 to 101 atoms): 717 to 1,327 s each on 16 vCPUs (AMD EPYC, Intel Xeon).", "r²SCAN+rVV10 force constants in VASP, 4 runs (96 to 101 atoms): 701 to 838 s each on 16 vCPUs (AMD EPYC).", "r²SCAN+rVV10 elastic constants in VASP, 6 runs (96 to 101 atoms): 942 to 1,488 s each on 16 vCPUs (AMD EPYC).", "HSE06 levels in VASP, 4 runs (96 to 101 atoms): 104 to 256 s each on 16 vCPUs (AMD EPYC, Intel Xeon).", "r²SCAN optical spectrum in VASP, 4 runs (96 to 101 atoms): 516 to 797 s each on 16 vCPUs (AMD EPYC, Intel Xeon)."]}